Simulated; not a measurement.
{"formula": "V6GaSi", "space_group": "Pm-3", "property": "surface energy and work function", "of": {"face": "(1 0 0)", "terminations": ["half a plane of V, with V2Si at 1.15 Å beneath it as cut", "half a plane of V, with V2Ga at 1.21 Å beneath it as cut"]}, "method": {"name": "r²SCAN on a slab", "program": "dft"}, "notes": ["The cut leaves half of one plane on each side, and a face that ends in a whole plane can have very different values.", "The cut breaks 40.5 V–V (2.29 to 2.89 Å), 13.5 V–Ga (2.65 Å) and 13.5 V–Si (2.62 Å) bonds per nm², for the two new faces together.", "The slab's two sides differ, so its energy and stress are their means, and any pair of numbers is in the order of the terminations.", "The slab is bare and stoichiometric. A learned potential (PET-OMat) chose its cut and starting positions, from which r²SCAN relaxed it, with its middle held."], "caution": "Some of these results are doubtful; see the notes after them.", "structure": {"cell": {"a": 4.716}, "sites": [["V", "6f", 0.2567, 0, 0.5], ["Ga", "1a", 0, 0, 0], ["Si", "1b", 0.5, 0.5, 0.5]], "relaxed_in": "r²SCAN", "starting_structure": "a calculated one from the Materials Project", "slab": {"atoms": 48, "thickness_A": 14.1, "surface_cell": {"a": 6.67, "b": 6.67, "gamma": 90.0}}}, "values": {"mean_surface_energy_J_per_m2": null, "work_function_eV": null}, "ground_state": {"method": "r²SCAN", "program": "dft", "energy_above_hull_meV_per_atom": 27, "magnetic_order": "ferromagnetic"}, "notes_on_the_results": {"notes": ["Those differ slightly, which adds to the error of any difference between the runs, and can by itself fail a check.", "The slab, or the cell that it's set against, may not have kept the crystal's state of spins and orbitals. So its figures are unreliable, and none is given as a value.", "The remaining notes are on the crystal's structure and ground state.", "DFT often gives a metal weak moments that the real one lacks, so this one's may not be real."], "on_the_method": {"known_error": "None applies, since it gives no value."}}, "run_times": {"this_property": ["The learned potential PET-OMat, first guess at the structure, which DFT may not use (8 atoms): 7 s on 4 vCPUs (AMD EPYC).", "The learned potential PET-OMat, screening and relaxations of candidate slabs, 3 runs (at most 96 atoms): from 60 s (1 face) to 2.6 min (9 faces) on 16 vCPUs, summing to 5.0 min.", "r²SCAN relaxation in a fixed cell, with its SCF unconverged (24 atoms, 64 k-points, spin-polarised, cell with vacuum): 12 min on 16 vCPUs (Intel Xeon).", "r²SCAN relaxation in a fixed cell, 3 runs (spin-polarised, cell with vacuum): from 29 min (32 atoms, 48 k-points, 5 steps) to 77 min (24 atoms, 64 k-points, 5 steps) on 16 vCPUs (Intel Xeon), summing to 2.9 h.", "r²SCAN single point, 13 runs (spin-polarised): from 29 s (8 atoms, 2,016 k-points) to 19 min (64 atoms, 60 k-points, cell with vacuum) on 16 vCPUs (Intel Xeon), summing to 53 min.", "r²SCAN relaxation in a fixed cell, 4 runs (spin-polarised, cell with vacuum): from 3.2 min (64 atoms, 24 k-points, 6 steps) to 15 min (64 atoms, 24 k-points, 8 steps) on 16 vCPUs, summing to 40 min.", "Together these used 76 vCPU-hours.", "These runs were for 7 cuts of its faces together."]}}